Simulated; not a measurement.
{"material": "amorphous Si₀.₇Ti₀.₃O₂ on monolayer MoS₂", "family": "amorphous insulators on monolayer channels", "design": {"channel": "MoS2", "host": "Si", "guest": "Ti", "share": 0.3, "nitrogen": 0}, "what": "one cell of amorphous Si₀.₇Ti₀.₃O₂", "formula": "Ti11O74Si26", "method": "Quenched from the melt with the learned potential PET-MAD, which also gave the vibrations, and relaxed with its cell in r²SCAN (our DFT code). The gap with vibrations is from one snapshot, so its difference from the gap at rest is noisy. A gap is at Γ. It passes over one filled level for every 20 anions, and up to as many empty ones that are spread over fewer than ten atoms. The optical permittivity is from r²SCAN in VASP.", "check_against_measurements": {"summary": "This method failed its check, against 20 barriers for holes by photoemission on MoS₂ and WS₂ of one or more layers. A change of insulator was 1.31 eV off (root mean square), where 0.5 was allowed and predicting no change gives 1.28. The values were 1.0 eV off, and the worst, one each of TiO₂ and ZnO, 2.5 eV. Three changes of channel on silica were 0.95 eV off, against 0.57. Six conduction edges by internal photoemission were from 0.4 eV too low to 1.4 eV too high. These figures are from before hydrogen was tethered to the anions in the melt. The channel's gap, which the barrier for electrons subtracts, is unchecked, as are the density, the permittivity and the bonds.", "properties": {}}, "caveats": ["By our own rule, a cell is partly crystallised if its cations' strongest Bragg peak is over half a perfect crystal's. Glassy ones have 0.15 to 0.4 of it, and some lie between.", "The hybrid's gaps of these glasses can miss those of real films by about 2 eV either way. Silica's is 9.9 eV against a measured 8.9 (Afanas'ev and Stesmans, 2000)."], "quench_ps": 14.4, "partly_crystallised": false, "density_g_cm3": 2.348, "optical_permittivity_zz": 2.491, "gap_ev": {"r2scan": 3.81, "hse06": 5.134, "dielectric_dependent_pbe0": 7.501, "dielectric_dependent_pbe0_with_vibrations": 7.442}, "cations": {"Si": {"anions_around": 4.0, "median_bond_angstrom": 1.623}, "Ti": {"anions_around": 5.0, "median_bond_angstrom": 1.847}}, "largest_force_left_ev_angstrom": 0.044, "structure_from_learned_potential": {"lattice_angstrom": [[12.032, 0.0, 0.0], [0.0, 12.032, 0.0], [0.0, 0.0, 12.032]], "sites_fractional": [["Ti", 0.8479, 0.8653, 0.787], ["O", 0.1807, 0.2732, 0.7186], ["O", 0.9471, 0.7826, 0.488], ["Si", 0.8803, 0.9646, 0.151], ["Si", 0.8256, 0.0513, 0.5917], ["Ti", 0.0168, 0.8969, 0.9296], ["O", 0.798, 0.6802, 0.2719], ["Si", 0.2819, 0.9194, 0.9647], ["Si", 0.5729, 0.5287, 0.4656], ["O", 0.3824, 0.4713, 0.2734], ["Si", 0.9264, 0.6756, 0.5626], ["O", 0.3305, 0.7936, 0.983], ["O", 0.6704, 0.5201, 0.5625], ["Si", 0.6745, 0.8336, 0.0963], ["Si", 0.31, 0.2971, 0.7549], ["Si", 0.3696, 0.5165, 0.6296], ["O", 0.5626, 0.0268, 0.7948], ["O", 0.4015, 0.8466, 0.1894], ["Si", 0.4767, 0.7183, 0.6928], ["O", 0.4512, 0.5188, 0.5241], ["O", 0.7593, 0.7346, 0.0588], ["O", 0.2448, 0.5565, 0.5985], ["O", 0.2652, 0.9794, 0.0857], ["Si", 0.8537, 0.2899, 0.7024], ["O", 0.8933, 0.5652, 0.4937], ["O", 0.6196, 0.8049, 0.2151], ["Si", 0.1175, 0.5377, 0.6329], ["O", 0.2878, 0.0095, 0.3025], ["O", 0.7092, 0.54, 0.1269], ["O", 0.3656, 0.3938, 0.6834], ["O", 0.7365, 0.863, 0.4239], ["O", 0.5202, 0.8792, 0.4356], ["O", 0.5912, 0.6457, 0.4049], ["O", 0.6275, 0.4482, 0.9441], ["Ti", 0.5278, 0.181, 0.1161], ["Ti", 0.3939, 0.1487, 0.3582], ["O", 0.0399, 0.2869, 0.2213], ["O", 0.4187, 0.6005, 0.7228], ["O", 0.2063, 0.2755, 0.0761], ["O", 0.8184, 0.6886, 0.646], ["Si", 0.764, 0.1458, 0.2366], ["O", 0.3207, 0.9679, 0.5102], ["O", 0.8664, 0.3657, 0.5907], ["O", 0.8283, 0.2375, 0.312], ["Ti", 0.4131, 0.731, 0.0914], ["Si", 0.7345, 0.4438, 0.8609], ["O", 0.1658, 0.92, 0.9003], ["O", 0.475, 0.7981, 0.7989], ["O", 0.6685, 0.2046, 0.1625], ["O", 0.3079, 0.6392, 0.1533], ["Si", 0.1151, 0.3555, 0.1351], ["O", 0.7066, 0.8422, 0.8344], ["O", 0.5476, 0.4088, 0.1442], ["Si", 0.3008, 0.508, 0.1731], ["O", 0.9118, 0.9802, 0.8647], ["O", 0.9075, 0.0423, 0.4837], ["Ti", 0.4689, 0.1086, 0.8758], ["O", 0.3123, 0.2237, 0.4357], ["O", 0.697, 0.0522, 0.5567], ["O", 0.8664, 0.3856, 0.1588], ["O", 0.5671, 0.85, 0.0153], ["O", 0.4476, 0.0667, 0.1855], ["O", 0.175, 0.4609, 0.1945], ["Si", 0.3141, 0.3243, 0.0091], ["O", 0.4162, 0.2402, 0.0058], ["O", 0.0417, 0.6484, 0.6297], ["O", 0.9417, 0.399, 0.3766], ["O", 0.7053, 0.054, 0.3126], ["O", 0.3019, 0.8085, 0.3983], ["Si", 0.9178, 0.3254, 0.2685], ["Si", 0.7988, 0.6386, 0.1449], ["Si", 0.2378, 0.9299, 0.4066], ["Ti", 0.571, 0.8905, 0.864], ["O", 0.9792, 0.9185, 0.0733], ["O", 0.8462, 0.1619, 0.6672], ["Si", 0.3528, 0.9704, 0.1868], ["Ti", 0.0991, 0.3536, 0.8175], ["O", 0.7242, 0.5476, 0.7763], ["Si", 0.9121, 0.4584, 0.0551], ["O", 0.4082, 0.7735, 0.5924], ["Si", 0.494, 0.3947, 0.2689], ["O", 0.8448, 0.45, 0.9398], ["O", 0.4615, 0.2642, 0.2605], ["O", 0.3783, 0.9918, 0.9041], ["Si", 0.3998, 0.8541, 0.4862], ["O", 0.9166, 0.5857, 0.0998], ["O", 0.5146, 0.6142, 0.0564], ["Si", 0.9385, 0.4391, 0.5028], ["O", 0.5669, 0.105, 0.9948], ["O", 0.3937, 0.1984, 0.7744], ["O", 0.5155, 0.1007, 0.4331], ["O", 0.1062, 0.9341, 0.4095], ["O", 0.5743, 0.4295, 0.3718], ["O", 0.1108, 0.4886, 0.7612], ["O", 0.7566, 0.9387, 0.1017], ["Ti", 0.6281, 0.0008, 0.4332], ["O", 0.9098, 0.9119, 0.2718], ["O", 0.8534, 0.937, 0.6571], ["O", 0.0642, 0.4449, 0.5516], ["Si", 0.5959, 0.5071, 0.0642], ["Ti", 0.9518, 0.915, 0.4147], ["Si", 0.7055, 0.6104, 0.6588], ["O", 0.3398, 0.4455, 0.0582], ["O", 0.0382, 0.4042, 0.0279], ["O", 0.2671, 0.3455, 0.8817], ["O", 0.965, 0.3056, 0.7808], ["O", 0.9592, 0.7812, 0.8515], ["O", 0.7515, 0.334, 0.7815], ["O", 0.6054, 0.6987, 0.6603], ["O", 0.8689, 0.0984, 0.163], ["Ti", 0.681, 0.7548, 0.3446]]}, "structure_after_r2scan": {"lattice_angstrom": [[11.798, 0.073, 0.132], [0.073, 12.223, -0.122], [0.132, -0.122, 11.972]], "sites_fractional": [["Ti", 0.8446, 0.8752, 0.7817], ["O", 0.184, 0.2812, 0.719], ["O", 0.946, 0.7732, 0.4822], ["Si", 0.881, 0.9585, 0.1484], ["Si", 0.8192, 0.0537, 0.5857], ["Ti", 0.019, 0.9026, 0.9188], ["O", 0.8081, 0.6802, 0.2675], ["Si", 0.2826, 0.9207, 0.9677], ["Si", 0.5769, 0.531, 0.4677], ["O", 0.3772, 0.4734, 0.2755], ["Si", 0.9271, 0.6709, 0.5592], ["O", 0.3258, 0.795, 0.9863], ["O", 0.673, 0.5187, 0.5649], ["Si", 0.6745, 0.8293, 0.0983], ["Si", 0.3152, 0.301, 0.7544], ["Si", 0.3725, 0.5182, 0.638], ["O", 0.5641, 0.0272, 0.7912], ["O", 0.4, 0.8503, 0.192], ["Si", 0.4723, 0.7192, 0.6997], ["O", 0.4533, 0.5275, 0.5295], ["O", 0.7641, 0.7333, 0.0564], ["O", 0.2449, 0.5519, 0.6079], ["O", 0.2583, 0.979, 0.0905], ["Si", 0.852, 0.2886, 0.6986], ["O", 0.8956, 0.5595, 0.492], ["O", 0.6235, 0.8021, 0.2209], ["Si", 0.1143, 0.5343, 0.6383], ["O", 0.2834, 0.0079, 0.3117], ["O", 0.7152, 0.5424, 0.1229], ["O", 0.3771, 0.3958, 0.6871], ["O", 0.7458, 0.8667, 0.4212], ["O", 0.52, 0.8791, 0.4459], ["O", 0.6018, 0.6452, 0.4089], ["O", 0.6248, 0.4517, 0.9439], ["Ti", 0.5286, 0.1749, 0.1135], ["Ti", 0.3871, 0.1558, 0.3545], ["O", 0.0438, 0.2824, 0.2133], ["O", 0.4142, 0.6043, 0.7332], ["O", 0.2201, 0.2769, 0.0764], ["O", 0.8166, 0.6881, 0.6437], ["Si", 0.7651, 0.143, 0.2349], ["O", 0.3101, 0.9609, 0.5224], ["O", 0.8657, 0.3627, 0.588], ["O", 0.8278, 0.238, 0.3059], ["Ti", 0.409, 0.7329, 0.0942], ["Si", 0.7345, 0.4436, 0.8595], ["O", 0.1714, 0.928, 0.8942], ["O", 0.4716, 0.804, 0.8036], ["O", 0.6707, 0.2005, 0.1573], ["O", 0.3038, 0.6413, 0.1568], ["Si", 0.1196, 0.3536, 0.1299], ["O", 0.7038, 0.8496, 0.8386], ["O", 0.5516, 0.4166, 0.1483], ["Si", 0.2989, 0.5117, 0.1734], ["O", 0.9104, 0.9869, 0.8599], ["O", 0.8995, 0.041, 0.4739], ["Ti", 0.47, 0.1094, 0.8726], ["O", 0.3007, 0.2265, 0.4361], ["O", 0.6868, 0.055, 0.5563], ["O", 0.871, 0.3883, 0.1584], ["O", 0.5638, 0.8444, 0.0212], ["O", 0.4378, 0.0708, 0.1863], ["O", 0.1708, 0.4624, 0.1889], ["Si", 0.3251, 0.3305, 0.0065], ["O", 0.4311, 0.2471, 0.0008], ["O", 0.0406, 0.6454, 0.6299], ["O", 0.9473, 0.3923, 0.3757], ["O", 0.7022, 0.056, 0.3116], ["O", 0.3025, 0.8081, 0.4008], ["Si", 0.9203, 0.3235, 0.2651], ["Si", 0.8065, 0.6384, 0.139], ["Si", 0.2323, 0.9263, 0.414], ["Ti", 0.5641, 0.8965, 0.8722], ["O", 0.9799, 0.9122, 0.0644], ["O", 0.8424, 0.1625, 0.662], ["Si", 0.3466, 0.9714, 0.1915], ["Ti", 0.0948, 0.3558, 0.8211], ["O", 0.7304, 0.5468, 0.7774], ["Si", 0.9156, 0.4548, 0.0508], ["O", 0.4042, 0.771, 0.5983], ["Si", 0.4924, 0.3979, 0.2703], ["O", 0.8469, 0.4444, 0.9369], ["O", 0.4612, 0.2686, 0.2598], ["O", 0.3862, 0.9898, 0.912], ["Si", 0.3955, 0.852, 0.4943], ["O", 0.9254, 0.582, 0.0908], ["O", 0.5162, 0.6191, 0.061], ["Si", 0.9412, 0.435, 0.5022], ["O", 0.5669, 0.0917, 0.9953], ["O", 0.3941, 0.1975, 0.7722], ["O", 0.504, 0.0974, 0.4304], ["O", 0.0983, 0.9281, 0.414], ["O", 0.5731, 0.4315, 0.3737], ["O", 0.1005, 0.4894, 0.7675], ["O", 0.7545, 0.9349, 0.1017], ["Ti", 0.6208, 0.0015, 0.4323], ["O", 0.9122, 0.9037, 0.2658], ["O", 0.8488, 0.9413, 0.6497], ["O", 0.0664, 0.4413, 0.5547], ["Si", 0.597, 0.5116, 0.0664], ["Ti", 0.9392, 0.9068, 0.4132], ["Si", 0.7063, 0.6086, 0.6618], ["O", 0.3467, 0.4503, 0.0578], ["O", 0.0436, 0.3958, 0.0188], ["O", 0.2734, 0.3501, 0.8821], ["O", 0.9639, 0.302, 0.7778], ["O", 0.9603, 0.7916, 0.8376], ["O", 0.7465, 0.334, 0.7791], ["O", 0.6035, 0.6955, 0.668], ["O", 0.8724, 0.0905, 0.162], ["Ti", 0.6911, 0.7531, 0.3465]]}, "run_times": ["r²SCAN and HSE06 on the channel in our DFT code, 2 runs (3 to 12 atoms): 8 to 30 s each on 16 vCPUs (AMD EPYC, Intel Xeon).", "melt, quench and vibrations of the glass with PET-MAD, 6 runs (111 atoms): 951 to 2,157 s each on 4 vCPUs (AMD EPYC, Intel Xeon).", "r²SCAN relaxation of the glass in our DFT code, 6 runs (111 atoms): 108 to 285 s each on 16 vCPUs (AMD EPYC).", "levels of the glass in our DFT code, once with HSE06 and twice with dielectric-dependent PBE0, 6 runs (111 atoms): 272 to 908 s each on 16 vCPUs (AMD EPYC, Intel Xeon).", "melt and quench of the film with PET-MAD, 16 runs (132 atoms): 1,597 to 3,472 s each on 4 vCPUs (AMD EPYC).", "relaxation of the sheet on the film with PET-MAD and D3, 16 runs (168 atoms): 308 to 651 s each on 4 vCPUs (AMD EPYC).", "r²SCAN+rVV10 relaxation of the stack in our DFT code, 16 runs (168 atoms): 65 to 126 s each on 16 vCPUs (AMD EPYC)."]}